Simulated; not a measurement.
{"property": "how strain changes a hop's barrier", "host": "3C-SiC", "formula": "SiC", "defect": "B on a site of C paired with a vacancy of C", "symbol": "B_C–v_C", "method": "Plane-wave PAW DFT, in a supercell of 256 sites with one k-point away from Γ, Gaussian smearing of 0.01 eV and no symmetry, at 0 K and without vibrations, dispersion or spin–orbit coupling. The starts are the lowest form and the highest saddle of the lowest path for long-range travel that a search with elastic bands had found in r²SCAN, without strain and with an older build. That path keeps the vacancy within 4.4 Å of the guest. r²SCAN relaxed the atoms to 0.005 eV/Å without strain, and to 0.01 at each strain of the series. The saddle, to twice those forces, came from a minimum-mode search that tested its curvature and order once but not its ends, and was mostly followed by relaxations across that mode and our own Newton steps along it. HSE06 and PBEsol each moved the atoms again, without strain. Each method has its own lattice and elastic constants, and its cutoff's middle is 450 eV in r²SCAN, 390 eV in HSE06 and 390 eV in PBEsol. Each relaxed cell was searched for lower electronic states. A strained one starts from the unstrained structure and magnetic order, so another form may come lower under strain. Dipoles come from the stress less the perfect supercell's, averaged over the defect's own symmetry. Charged formation energies have Kumagai and Oba's correction, with r²SCAN's static permittivity and its slope in the strain. Their dipoles take the band edge's own slope, in place of the program's estimated offset. A barrier is a plain difference of energies.", "known_error": "This kind missed its check against measurements. The main methods missed five measured migration volumes, all small, by 93% of their mean size on average. Only one was in a host with a gap, germanium, where r²SCAN has the right sign but over twice the size. No saddle's anisotropy was checked. A migration volume can depend on the supercell's size, mostly in oxides and Ge. In r²SCAN a larger supercell changed 13 of 77 migration volumes by over 10% and 0.5 Å³, with a median of 19% among those. Ten of them were among the 32 in oxides, and two among the five in Ge.", "definitions": "Strain and stress are positive in tension. The conventional cell's a lies along x and its b in the plane of x and y, and tensors are listed as xx, yy, zz, yz, xz and xy. The elastic dipole is minus the formation energy's slope in the strain, with the atoms' chemical potentials fixed. The relaxation volume is that energy's slope in the pressure, where 1 Å³ is 6.24 meV/GPa. It's the crystal's change of volume at a fixed number of sites. An atom's listed neighbours are only its nearest, and may leave out bonds that are over about a tenth longer. So these volumes and the series leave out the new site that a vacancy's atom may take elsewhere, which its formation volume and enthalpy would include. A charged defect's values depend on where its electrons go, and have the Fermi level tied to the valence band's top unless they name the conduction band. Where a strain splits either edge, dipoles and slopes take its mean. The barrier is the saddle's energy over the lowest form's, which needn't lie beside it, and leaves out the defect's formation. The migration dipole is the saddle's less the mean over the lowest form's orientations, and a positive migration volume means that pressure raises the barrier. Under biaxial strain the crystal is a film on the named plane with a free face, and under uniaxial stress a bar along the named direction with free sides, both by linear elasticity. Slopes are for the printed orientation under each equivalent plane or direction. The series takes at each sign the one that lowers the energy most, as if the defect could turn, and does so for the form and the saddle separately, so it gives the easiest copy of this hop, which needn't be enough for long-range travel. The barrier's slopes hold only while a strain splits the lowest form's orientations by less than kT.", "notes": ["This charge needn't be the stable one at a given Fermi level.", "The series changes the barrier by more than the margin at which the search met another form. No such rival was strained, so at the larger strains this needn't be the barrier to travel."], "host_crystal": {"space_group": "F-43m", "a_b_c_Å": {"r²SCAN": [4.357, 4.357, 4.357], "HSE06": [4.349, 4.349, 4.349], "PBEsol": [4.356, 4.356, 4.356]}, "volume_per_atom_Å3": {"r²SCAN": 10.34, "HSE06": 10.28, "PBEsol": 10.33}, "bulk_modulus_GPa": {"r²SCAN": 226, "HSE06": 232, "PBEsol": 221}, "elastic_constants_in_r²SCAN_GPa": {"C11": 413, "C12": 133, "C44": 260}, "band_gap_eV": {"r²SCAN": 1.72, "HSE06": 2.22, "PBEsol": 1.24}, "gap_under_pressure_meV_per_GPa": {"r²SCAN": -2.8, "HSE06": -2.6, "PBEsol": -4.0}}, "lowest_form": {"charge": 1, "net_spin_μB": 0, "structure_in_r²SCAN": {"point_group_within_0.04_Å": "m", "in_words": "One B has 4 Si at 1.87 to 1.96 Å, and lies on a site of C, which in the perfect crystal has 4 neighbours at a mean 1.89 Å. A site of C, which in the perfect crystal has 4 neighbours at a mean 1.89 Å, is empty, with 4 Si at 1.96 to 2.06 Å from its middle.", "nearest_atoms_Å": ["B -1.08 -1.08 0.02", "Si -0.10 -0.10 -1.24", "Si 0.01 -2.23 1.09", "Si -2.23 0.01 1.09", "Si -2.20 -2.20 -1.14", "Si 2.21 2.21 -1.15", "Si 2.23 -0.07 1.15", "Si -0.07 2.23 1.15"]}, "Bader_charges_and_volumes_in_r²SCAN": "B -2.82 e and 17.4 Å³; the perfect host's C -2.89 e and 16.4 Å³; the perfect host's Si +2.89 e and 4.2 Å³", "elastic_dipole_eV": {"r²SCAN": [5.2, 5.2, 8.2, 0.7, 0.7, -1.3], "HSE06": [4.7, 4.7, 7.7, 0.8, 0.8, -1.3], "PBEsol": [4.3, 4.3, 7.2, 0.6, 0.6, -1.3]}, "relaxation_volume_Å3": {"r²SCAN": 4.4, "HSE06": 4.0, "PBEsol": 3.8}, "relaxation_volume_with_the_Fermi_level_at_the_conduction_band_Å3": {"r²SCAN": 3.9, "HSE06": 3.6, "PBEsol": 3.2}}, "saddle": {"charge": 1, "net_spin_μB": 0, "structure_in_r²SCAN": {"point_group_within_0.04_Å": "1", "in_words": "One B has 4 Si at 1.91 to 1.96 Å, and lies on a site of C, which in the perfect crystal has 4 neighbours at a mean 1.89 Å. One C lies between the sites, with 1 Si at 1.78 Å and 1 Si at 2.06 Å. A site of C, which in the perfect crystal has 4 neighbours at a mean 1.89 Å, is empty, with 1 Si at 1.71 Å and 3 Si at 1.95 Å from its middle. A site of C, which in the perfect crystal has 4 neighbours at a mean 1.89 Å, is empty, with 2 Si at 1.95 to 1.99 Å, 1 Si at 2.23 Å and 1 Si at 2.43 Å from its middle. The host's other largest moves are Si by 0.55 Å and Si by 0.34 Å.", "nearest_atoms_Å": ["B 0.10 -0.80 -2.38", "C -0.30 0.36 0.78", "Si 1.44 0.56 0.46", "Si 1.24 -1.93 -1.35", "Si -1.12 0.11 -1.23", "Si 1.22 0.26 -3.55", "Si -1.09 2.25 0.94", "Si -1.10 0.33 2.87", "Si 1.37 2.35 -1.34", "Si -1.01 -1.93 -3.52", "Si -1.12 -1.88 0.69", "Si 1.40 -2.14 3.17"]}, "Bader_charges_and_volumes_in_r²SCAN": "B -2.80 e and 17.4 Å³; C -2.39 e and 16.3 Å³", "elastic_dipole_eV": {"r²SCAN": [32.4, -0.7, 0.1, 1.8, -7.2, 6.7], "HSE06": [32.0, -0.2, -0.5, 1.7, -7.7, 6.9], "PBEsol": [28.7, -1.2, -0.7, 1.1, -7.1, 6.4]}, "relaxation_volume_Å3": {"r²SCAN": 7.5, "HSE06": 7.2, "PBEsol": 6.5}, "relaxation_volume_with_the_Fermi_level_at_the_conduction_band_Å3": {"r²SCAN": 7.1, "HSE06": 6.8, "PBEsol": 5.8}}, "hop": {"largest_moves_between_its_ends": "C by (0.0, -2.2, 2.1) Å", "barrier_eV": {"r²SCAN": 5.57, "HSE06": 5.52, "PBEsol": 5.08}, "migration_dipole_eV": {"r²SCAN": [26.3, -6.8, -6.1, 1.8, -7.2, 6.7], "HSE06": [26.3, -5.9, -6.2, 1.7, -7.7, 6.9], "PBEsol": [23.4, -6.5, -5.9, 1.1, -7.1, 6.4]}, "migration_volume_Å3": {"r²SCAN": 3.1, "HSE06": 3.3, "PBEsol": 2.7}, "slopes_of_the_barrier": {"meV_per_%_of_biaxial_strain": {"(0 0 1)": {"r²SCAN": -234, "HSE06": -245, "PBEsol": -211}, "(0 1 0)": {"r²SCAN": -246, "HSE06": -241, "PBEsol": -221}, "(1 0 0)": {"r²SCAN": 299, "HSE06": 298, "PBEsol": 289}}, "meV_per_%_of_strain_under_uniaxial_stress": {"[1 1 0]": {"r²SCAN": -187, "HSE06": -195, "PBEsol": -172}, "[1 -1 0]": {"r²SCAN": -61, "HSE06": -65, "PBEsol": -52}, "[1 0 -1]": {"r²SCAN": -198, "HSE06": -200, "PBEsol": -184}, "[0 1 1]": {"r²SCAN": 142, "HSE06": 141, "PBEsol": 143}, "[0 1 -1]": {"r²SCAN": 176, "HSE06": 174, "PBEsol": 163}, "[1 0 1]": {"r²SCAN": -63, "HSE06": -55, "PBEsol": -50}}}, "classical_rates_with_an_assumed_prefactor_of_1e13_per_s": {"at_400_°C": {"log10_of_hops_per_s": {"r²SCAN": -28.7, "HSE06": -28.4, "PBEsol": -25.1}, "factor_at_1_GPa_of_pressure": {"r²SCAN": 0.71, "HSE06": 0.7, "PBEsol": 0.75}, "range_of_the_methods_in_decades": 3.6}, "at_1000_°C": {"log10_of_hops_per_s": {"r²SCAN": -9.0, "HSE06": -8.9, "PBEsol": -7.1}, "factor_at_1_GPa_of_pressure": {"r²SCAN": 0.84, "HSE06": 0.83, "PBEsol": 0.86}, "range_of_the_methods_in_decades": 1.9}}}, "agreement_of_the_methods": "Each of the defect's volumes and slopes has 3 methods. Of the 14 that aren't close to zero, they agree on every sign, and their range is a median 14% of the largest size.", "series_in_r²SCAN": {"hydrostatic_pressure": {"volume_change_%": [-1.5, 0.0, 1.5], "pressure_GPa": [3.5, 0.0, -3.29], "lowest_form": {"mean_distance_from_B_to_its_4_nearest_Si_Å": [1.905, 1.914, 1.923], "mean_distance_from_an_empty_site_of_C_to_its_neighbours_Å": [1.987, 2.008, 2.029]}, "saddle": {"mean_distance_from_B_to_its_4_nearest_Si_Å": [1.918, 1.928, 1.937], "mean_distance_from_an_empty_site_of_C_to_its_neighbours_less_any_that_has_left_its_site_Å": [2.003, 2.019, 2.034]}, "barrier_eV": [5.635, 5.568, 5.501]}, "biaxial_strain_on_(0 0 1)_unless_another_is_named": {"strain_%": [-2.0, -1.0, 0.0, 1.0, 2.0], "stress_GPa": [-9.86, -4.76, 0.0, 4.44, 8.59], "volume_change_per_unit_strain": 1.35, "lowest_form": {"plane": ["(0 0 1)", "(0 0 1)", null, "(0 1 0)", "(0 1 0)"], "mean_distance_from_B_to_its_4_nearest_Si_Å": [1.901, 1.907, 1.914, 1.923, 1.933], "mean_distance_from_an_empty_site_of_C_to_its_neighbours_Å": [1.967, 1.988, 2.008, 2.026, 2.044]}, "saddle": {"plane": ["(1 0 0)", "(1 0 0)", null, "(0 1 0)", "(0 1 0)"], "mean_distance_from_B_to_its_4_nearest_Si_Å": [1.91, 1.919, 1.928, 1.936, 1.945], "mean_distance_from_an_empty_site_of_C_to_its_neighbours_less_any_that_has_left_its_site_Å": [1.994, 2.007, 2.019, 2.034, 2.05]}, "barrier_eV": [5.02, 5.297, 5.568, 5.328, 5.066]}, "uniaxial_stress_along_[1 1 0]_unless_another_is_named": {"strain_%": [-1.0, 0.0, 1.0], "stress_GPa": [-5.02, 0.0, 4.75], "volume_change_per_unit_strain": 0.72, "lowest_form": {"direction": ["[1 1 0]", null, "[0 1 1]"], "mean_distance_from_B_to_its_4_nearest_Si_Å": [1.912, 1.914, 1.919], "mean_distance_from_an_empty_site_of_C_to_its_neighbours_Å": [1.997, 2.008, 2.018]}, "saddle": {"direction": ["[0 1 -1]", null, "[1 0 -1]"], "mean_distance_from_B_to_its_4_nearest_Si_Å": [1.923, 1.928, 1.933], "mean_distance_from_an_empty_site_of_C_to_its_neighbours_less_any_that_has_left_its_site_Å": [2.014, 2.019, 2.026]}, "barrier_eV": [5.421, 5.568, 5.385]}}, "run_times": ["r²SCAN relaxation and search for lower states of the perfect supercell, in the DFT code (256 atoms): 128 s on 8 vCPUs (AMD EPYC).", "r²SCAN relaxation and search for lower states, in the DFT code (255 atoms): 216 s on 8 vCPUs (AMD EPYC).", "r²SCAN relaxations and searches for lower states under strain of the perfect supercell, in the DFT code, 8 runs (256 atoms): 185 to 572 s each on 8 vCPUs (AMD EPYC).", "r²SCAN relaxations and searches for lower states under strain, in the DFT code (255 atoms): 837 s on 8 vCPUs (AMD EPYC).", "r²SCAN saddle search and search for lower states, in the DFT code (255 atoms): 901 s on 8 vCPUs (Intel Xeon).", "r²SCAN saddle searches and searches for lower states under strain, in the DFT code (255 atoms): 3,945 s on 8 vCPUs (Intel Xeon).", "HSE06 relaxation and search for lower states of the perfect supercell, in the DFT code (256 atoms): 32 s on one H200.", "HSE06 relaxation and search for lower states, in the DFT code (255 atoms): 25 s on one H200.", "HSE06 saddle search and search for lower states, in the DFT code (255 atoms): 32 s on one H200.", "PBEsol relaxation and search for lower states of the perfect supercell, in the DFT code (256 atoms): 73 s on 8 vCPUs (AMD EPYC).", "PBEsol relaxation and search for lower states, in the DFT code (255 atoms): 80 s on 8 vCPUs (AMD EPYC).", "PBEsol saddle search and search for lower states, in the DFT code (255 atoms): 372 s on 8 vCPUs (Intel Xeon)."]}